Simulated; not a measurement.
{"formula": "AgCuInGaTe4", "space_group": "I-4", "property": "point defect", "of": {"defect": "Te vacancy"}, "method": {"name": "r²SCAN+rVV10 supercell at one k-point, searched from several starting structures in PBEsol, corrected for its size, and set against HSE06's band edges", "program": "VASP 6.6.1, with our DFT code for the band edges and the permittivity, and pydefect 0.10.1 for the correction", "known_error": "Seven anion vacancies' levels were 0.6 eV from measured ones on average; formation energies were 0.5 eV off for Schottky and Frenkel pairs, nearly all in halides, and a like calculation of neutral oxygen vacancies was 0.8 eV off."}, "notes": ["Charges from +2 to −2 were calculated, in a supercell of 48 atoms whose images lie 11.6 Å apart. There, at one mean-value k-point, away from Γ, VASP relaxed 13 defect structures with PBEsol, and then, with r²SCAN+rVV10, the best at each charge that the defect held. A relaxation stops, often at its first step in the second functional, once it is predicted to gain under 4 meV more in the first or 8 meV in the second, and that gain is counted. One that runs out of steps may have up to 50 meV left. The size correction (after Kumagai and Oba) uses a static permittivity of 12.8 to 13.4 by axis.", "Only the nearest neighbours are listed, so longer bonds may be left out.", "The remaining notes are on the crystal's structure and ground state.", "r²SCAN+rVV10 puts Cu's and Ag's filled d levels too high, so such a compound's gap is typically 0.6 to 1.1 eV too narrow, and can close.", "With spin–orbit coupling a gap in r²SCAN+rVV10 is usually too narrow, so it needn't be nearer the real one than the gap without."], "caution": "Some of these results are doubtful; see the notes after them.", "structure": {"cell": {"a": 6.256, "c": 12.25}, "sites": [["Ag", "2a", 0, 0, 0], ["Cu", "2c", 0, 0.5, 0.25], ["In", "2d", 0, 0.5, 0.75], ["Ga", "2b", 0, 0, 0.5], ["Te", "8g", 0.2241, 0.2581, 0.3744]], "relaxed_in": "r²SCAN+rVV10", "starting_structure": "a calculated one from the Materials Project"}, "values": {"host_band_gap_eV": 1.1, "stable_charges": null, "transition_levels": [{"charges": "0/-2", "above_valence_band_eV": null, "below_conduction_band_eV": null}], "formation_energy_with_fermi_level_at_valence_band_top_eV": {"+2": 1.98, "0": 1.91, "-2": 3.42}, "formation_energy_with_fermi_level_in_mid_gap_eV": 1.91, "growth_for_these_energies": {"favours_the_defect": "most", "chemical_potentials_from_elements_at_0_K_eV": {"Te": -0.42}, "in_equilibrium_with": ["the phases into which the crystal would decompose, in its place", "elemental Ag", "solid AgInTe₂ from the Materials Project", "solid CuGaTe₂ from the Materials Project", "solid GaTe from the Materials Project", "solid CuInTe₂ from the Materials Project"]}, "opposite_growth": {"chemical_potentials_from_elements_at_0_K_eV": {"Te": 0.0}, "in_equilibrium_with": ["the phases into which the crystal would decompose, in its place", "elemental Te"], "adds_to_formation_energy_eV": 0.42}}, "ground_state": {"method": "r²SCAN+rVV10", "program": "our DFT code", "energy_above_hull_meV_per_atom": 5, "magnetic_order": "none"}, "notes_on_the_results": {"notes": ["Aligned by the mean electrostatic potential, HSE06's valence-band top lies 0.35 eV below r²SCAN+rVV10's, and its conduction-band bottom 0.18 eV above r²SCAN+rVV10's, whose gap is 0.57 eV with the supercell's settings. These values leave out spin–orbit coupling, which narrows the ground state's gap by 0.18 eV. Unless it is said below, a deep level stays put while those edges move, so its depth changes by that edge's shift.", "No positive state was found to be stable in the gap (though the crossing (+2/0) lies only 0.04 eV inside the valence band).", "At a charge of 0, its nearest Cu (at first 2.57 Å away) moves about 0.6 Å outwards, its nearest Ga (at first 2.63 Å away) moves about 0.45 Å inwards, its nearest Ag (at first 2.76 Å away) moves about 0.45 Å outwards, and its nearest In (at first 2.81 Å away) moves about 0.8 Å inwards. At a charge of −2, one Ag atom nearby moves 1.2 Å towards the site, and then has 1 Ga at 2.61 Å, 1 In at 2.84 Å and 2 Te at 2.96 to 3.02 Å.", "At a charge of +2 it or the atoms near it can rearrange, but the best such structure that was found seems to miss being stable by 0.07 eV (which isn't settled) where it comes nearest: its nearest Cu (at first 2.57 Å away) moves about 0.65 Å outwards, its nearest Ga (at first 2.63 Å away) moves about 0.6 Å outwards, its nearest Ag (at first 2.76 Å away) moves about 0.55 Å outwards, and its nearest In (at first 2.81 Å away) moves about 0.7 Å outwards.", "These energies put the crystal 5 meV per atom above its competing phases of other formulas, which is within the functional's error, so it is taken as level with them, which narrows the chemical potentials' range or fixes them.", "At a charge of −2 the defect can capture a hole from the valence-band top, which frees 0.59 eV. Its luminescence isn't settled, since its level (−1/−2) turns on whether one of its orbitals moves with a band edge, which is in doubt, so these numbers are only for information. The atoms then move, by 3.5 amu^½ Å in mass-weighted distance, and give 0.12 eV to phonons, so the emission peaks at 0.47 eV. Of that relaxation, 0.02 eV is the correction for the cell's size, mostly for the ions' polarisation beyond it. The motion and its forces are only those within the cell. By the forces that set off that motion, the phonons' mean energy is 13 meV, and so the Huang–Rhys factor is 9.2. That makes the band 0.09 eV wide at half its height in the cold, and 0.19 eV at 300 K. The two states' parabolas cross 0.46 eV up, which is the classical barrier to capture without light. Any error in HSE06's gap passes into these energies. This capture is at the level (−1/−2), 0.59 eV above the valence-band top and 0.52 eV below the conduction-band bottom. That isn't among the levels above, since the state at a charge of −1 seems to miss being stable by 0.17 eV (which isn't settled) where it comes nearest. In that state, with one unpaired electron and 55% of the atoms' spin on one Ga, one In, two Te and one Ag, one Ag atom nearby moves 1.3 Å towards the site, and then has 1 Ga at 2.65 Å, 1 In at 2.85 Å and 2 Te at 2.99 to 3.03 Å.", "This method gives each carrier all of its band edge's move from r²SCAN to HSE06, or none of it, though a carrier may really take a part. Carriers in a wide orbital are given all of it, which raises the calculated state by 0.3 eV at a charge of −1, and may be too much. So the energy at a charge of −1 turns on that, and isn't settled. That leaves the list of stable charges and the level (0/−2) unsettled.", "These numbers aren't settled, and are only for information. The charges that came out stable are 0 and −2. With the Fermi level at the valence-band top, the formation energy came out at 2.83 eV at a charge of −1. Counted from the valence-band top, the runs put the level (0/−2) at 0.76 eV.", "With the Fermi level at the valence-band top, the formation energy is 2.73 eV at a charge of +1. By these runs that charge is never stable, and in a larger cell the defect may not keep it."]}, "run_times": {"this_property": ["Our DFT code, r²SCAN single point, 2 runs (8 atoms): 13 s (36 k-points) and 27 s (144 k-points) on 4 vCPUs (Intel Xeon Platinum 8488C).", "Our DFT code, r²SCAN single point with band energies, 3 runs (8 atoms): from 14 s (5×5×5 k-mesh, bands at 3 k-points) to 46 s (75 k-points, bands at 4 k-points) on 4 vCPUs, summing to 1.7 min.", "Our DFT code, HSE06 single point with band energies (8 atoms, 75 k-points, bands at 1 k-point): 69 s on 16 vCPUs (Intel Xeon).", "Our DFT code, r²SCAN DFPT Γ-point phonons, permittivity and Born charges with their ground state (8 atoms, 144 k-points, further k-points of its own for the field's response): 2.8 min on 16 vCPUs (Intel Xeon).", "pydefect, finite-size charge corrections, 18 runs: 2 to 3 s each on 4 vCPUs, summing to 44 s.", "Its runs, timed or not, include those on the perfect crystal, and any on an element, but not those behind its hull of competing phases."]}}